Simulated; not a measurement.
{"formula": "Ba2AgGaN", "space_group": "P2_1/m", "property": "relaxed structure and formation energy", "method": {"name": "r²SCAN+rVV10", "program": "dft"}, "notes": ["A learned potential took the relaxation's first steps, and DFT finished it. No distortion of lower symmetry was looked for, except any that an order of spins or orbitals brings, so the crystal may be unstable against one.", "The hull is built from a list of measured and predicted phases of these elements, in the same method. Most of those were relaxed by a learned potential and then loosely by DFT, which in a few left the potential's cell as it was.", "In our tests the cohesive energies of 22 transition metals missed by 0.4 eV per atom on average, and a compound carries its elements' errors in proportion.", "The states at the Fermi level are averaged over about 0.1 eV.", "A label such as Ba1 counts that element's sites, in the structure's order.", "The formation energy is relative to bcc Ba, fcc Ag, α-Ga and N₂ molecules.", "Our list of phases has no other structure of this formula, so none was compared."], "values": {"formation_energy_eV_per_atom": -0.497, "energy_above_hull_meV_per_atom": 71, "cohesive_energy_eV_per_atom": 3.59, "band_gap_eV": 0.0, "states_at_fermi_level_per_eV_per_atom": 0.42, "unenhanced_sommerfeld_coefficient_mJ_per_K2_per_mol_of_atoms": 0.98, "density_g_per_cm3": 5.71, "volume_Å3_per_atom": 27.12, "magnetic_order": "none", "dimensions_of_bonding": 3, "is_polar": false, "nearest_neighbours_Å": {"Ga–N": 1.88, "Ag–Ga": 2.63, "Ba–N": 2.66}, "neighbours": {"Ba1": "2 N at 2.94 Å (97° apart), 3 Ga at 3.30 Å, 4 Ag (2 at 3.39, 1 at 3.76 and 1 at 3.85 Å) and 1 Ba at 3.80 Å", "Ba2": "3 N (1 at 2.66 and 2 at 2.88 Å), 2 Ga at 3.52 Å and 3 Ag (1 at 3.62 and 2 at 3.66 Å)", "Ag": "2 Ga at 2.63 Å (114° apart) and 7 Ba at 3.39 to 3.85 Å", "Ga": "1 N at 1.88 Å, 2 Ag at 2.63 Å and 5 Ba (3 at 3.30 and 2 at 3.52 Å)", "N": "1 Ga at 1.88 Å and 5 Ba (1 at 2.66, 2 at 2.88 and 2 at 2.94 Å) [NGaBa₅ octahedron, uneven bonds, angles 82 to 100°]"}, "lowest_mixture_of_other_formulas": [{"formula": "Ba3Ga2N4", "space_group": "Pnna", "share_of_atoms": 0.346, "formation_energy_eV_per_atom": -0.792, "structure_is_from": "the Materials Project"}, {"formula": "BaAg2", "space_group": "Imma", "share_of_atoms": 0.3, "formation_energy_eV_per_atom": -0.259, "structure_is_from": "the Materials Project"}, {"formula": "Ba6Ga5N", "space_group": "R-3c", "share_of_atoms": 0.295, "formation_energy_eV_per_atom": -0.597, "structure_is_from": "the Materials Project"}, {"formula": "Ba12N7", "space_group": "P2/m", "share_of_atoms": 0.059, "formation_energy_eV_per_atom": -0.672, "structure_is_from": "our own calculations"}], "energy_above_that_mixture_meV_per_atom": 71}, "structure": {"cell": {"a": 7.504, "b": 4.403, "c": 8.779, "beta": 110.75}, "sites": [["Ba", "2e", 0.1807, 0.25, 0.3837], ["Ba", "2e", 0.2012, 0.25, 0.9569], ["Ag", "2e", 0.642, 0.25, 0.3048], ["Ga", "2e", 0.5581, 0.25, 0.7232], ["N", "2e", 0.8227, 0.25, 0.8391]], "relaxed_in": "r²SCAN+rVV10", "before_relaxation": {"source": "a calculated one from the Alexandria database", "space_group": "P2_1/m", "cell": {"a": 7.693, "b": 4.38, "c": 9.227, "beta": 111.29}, "sites": [["Ba", "2e", 0.1911, 0.25, 0.3911], ["Ba", "2e", 0.1966, 0.25, 0.9595], ["Ag", "2e", 0.652, 0.25, 0.293], ["Ga", "2e", 0.558, 0.25, 0.7318], ["N", "2e", 0.8201, 0.25, 0.8387]]}}, "notes_on_the_results": {"notes": ["Through its 2 N, Ba1 shares an edge with 1 Ba, and corners with 6 Ba (Ba–N–Ba 91 to 176°). Through its 3 N, Ba2 shares edges with 3 Ba, and corners with 6 Ba (Ba–N–Ba 91 to 176°). That count leaves out Ag and Ga.", "No moments survive from a start with parallel spins."], "on_the_method": {"known_error": "On compounds with a large volume per atom in our tests, it missed measured formation enthalpies by 0.06 eV per atom and volumes by 1.7% on average. Its competing phases and elements may have used any of our builds. Put on one zero, their energies agreed within 0.13 meV per atom in nine of ten, but about one magnetic run in fifty ended in another state."}}, "run_times": {"relaxation_and_ground_state": ["The learned potential PET-MAD, first guess at the structure, which DFT may not use (10 atoms): 10 s on 4 vCPUs (AMD EPYC).", "r²SCAN+rVV10 single point, 2 runs (10 atoms): 16 s (120 k-points, light settings) and 20 s (36 k-points, spin-polarised) on 4 vCPUs (AMD EPYC).", "r²SCAN+rVV10 single point, 2 runs (10 atoms): 9 s (120 k-points, spin-polarised, light settings) and 12 s (324 k-points) on 16 vCPUs (AMD EPYC).", "r²SCAN+rVV10 relaxation, 2 runs (10 atoms): 22 s (140 k-points, 11 steps) and 29 s (324 k-points, 6 steps) on 16 vCPUs (AMD EPYC).", "r²SCAN+rVV10 single point with band energies (10 atoms, 180 k-points, bands at 252 k-points): 12 s on 16 vCPUs (AMD EPYC).", "Together these used 25 vCPU-minutes."]}}